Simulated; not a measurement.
{"formula": "Rb2Se", "space_group": "Fm-3m", "property": "surface energy and band edges", "of": {"face": "(1 1 1)", "termination": "Rb, with Se at 1.15 Å beneath it as cut"}, "method": {"name": "r²SCAN+rVV10 on a slab, with HSE06 for the band edges that are marked so", "program": "dft", "known_error": "In our tests on ten faces, ionisation energies were on average 0.4 eV off in HSE06 and 0.8 in r²SCAN, and up to 1.1 and 1.7 too low (MgO), and seven faces' affinities 0.3 and 0.4 eV off on average, and up to 0.9 and 1.2; the surface energy is untested."}, "notes": ["The cut breaks 7.3 Rb–Se (3.46 Å) bonds per nm², for the two new faces together.", "The slab is bare and stoichiometric. A learned potential (PET-OMat) chose its cut and starting positions, from which r²SCAN+rVV10 relaxed it, with its middle held. A reconstruction may have been missed.", "The remaining notes are on the crystal's structure and ground state.", "The gap in r²SCAN+rVV10 is typically 20 to 30% too narrow, by our tests."], "values": {"surface_energy_J_per_m2": 0.21, "ionisation_energy_eV": 3.23, "electron_affinity_eV": 1.1, "ionisation_energy_hse06_eV": 3.56, "electron_affinity_hse06_eV": 0.84, "gap_at_face_eV": 2.12, "tensile_surface_stress_averaged_over_directions_N_per_m": 0.4, "outer_atoms_move_out_from_slab_middle_A": {"Rb": 0.0}}, "structure": {"cell": {"a": 7.98}, "sites": [["Rb", "8c", 0.25, 0.25, 0.25], ["Se", "4a", 0, 0, 0]], "relaxed_in": "r²SCAN+rVV10", "starting_structure": "a measured one from the Crystallography Open Database", "slab": {"atoms": 15, "thickness_A": 23.0, "surface_cell": {"a": 5.64, "b": 5.64, "gamma": 120.0}}}, "ground_state": {"method": "r²SCAN+rVV10", "program": "dft", "energy_above_hull_meV_per_atom": 0, "magnetic_order": "none"}, "run_times": {"this_property": ["The learned potential PET-OMat, first guess at the structure, which DFT may not use (3 atoms): 10 s on 4 vCPUs (Intel Xeon).", "The learned potential PET-OMat, screening and relaxations of candidate slabs, 3 runs (at most 128 atoms): from 23 s (1 face) to 2.5 min (8 faces) on 16 vCPUs (AMD EPYC), summing to 3.3 min.", "r²SCAN+rVV10 relaxation in a fixed cell, 3 runs (9 k-points, cell with vacuum): from 12 s (9 atoms, 3 steps) to 1.7 min (27 atoms, 4 steps) on 4 vCPUs, summing to 2.6 min.", "r²SCAN+rVV10 relaxation in a fixed cell, 5 runs (cell with vacuum): from 6 s (15 atoms, 9 k-points, 2 steps) to 44 s (48 atoms, 6 k-points, 4 steps) on 16 vCPUs, summing to 2.2 min.", "r²SCAN+rVV10 single point, 12 runs: from 5 s (3 atoms, 96 k-points) to 2.2 min (27 atoms, 8 k-points, cell with vacuum) on 4 vCPUs, summing to 6.3 min.", "r²SCAN+rVV10 single point, 4 runs (cell with vacuum): from 8 s (24 atoms, 12 k-points) to 29 s (48 atoms, 8 k-points) on 16 vCPUs, summing to 78 s.", "r²SCAN+rVV10 single point with band energies, 4 runs (cell with vacuum): from 7 s (15 atoms, 16 k-points, bands at 12 k-points) to 64 s (48 atoms, 8 k-points, bands at 18 k-points) on 16 vCPUs (AMD EPYC), summing to 2.2 min.", "r²SCAN+rVV10 single point with band energies (3 atoms, 4×4×4 k-mesh, bands at 1 k-point): 6 s on 4 vCPUs (Intel Xeon).", "HSE06 single point (3 atoms, 4×4×4 k-mesh): 6 s on 16 vCPUs (AMD EPYC).", "HSE06 single point, 4 runs (cell with vacuum): from 11 s (9 atoms, 9 k-points) to 50 s (36 atoms, 3 k-points) on 16 vCPUs (AMD EPYC), summing to 2.1 min.", "Together these used 3.6 vCPU-hours.", "These runs were for 4 cuts of its faces together."]}}